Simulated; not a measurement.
{"property": "migration barrier of a dopant or an impurity", "host": "Si", "host_structure": "diamond-cubic", "guest": "Ni", "defect": "interstitial Ni", "charge": 0, "unpaired_electrons": 0, "choice_of_charge": "A rough first look in r²SCAN tried the charges +2, +1 and 0, and set aside +2 and +1, for which it had no lowest form that held its carriers. This one was taken as the only one left. It needn't be the stable one at a given Fermi level.", "definition": "The highest point of the lowest path that was found on which the guest can travel without end in at least one direction, counted from the defect's lowest form (a form is a relaxed local minimum), at a fixed charge and spin. As for diffusion in equilibrium, the path needn't pass through that form, though a guest that starts there has to get out of it first. The guest may take a host atom's site while that atom stays beside it (within 3.3 Å for the lowest form, unless the path has a lower one, and about 4.7 Å on the way, or 0.3 Å more in the larger cell). It leaves out the energy to form the defect, and any trapping at others.", "method": "Plane-wave PAW DFT in our DFT code, on the host's r²SCAN lattice, with the supercell fixed and all atoms free. Forms were relaxed from many starts and joined by climbing-image elastic bands, in r²SCAN at 420 eV, in 64 sites with 2×2×2 k-points. The search then went on from its low forms and hops in 216 sites with one mean-value k-point. In all it took 51 relaxations and 27 bands in r²SCAN. r²SCAN's barrier is from single points on the deciding structures, at 520 eV with 2×2×2 k-points. HSE06's adds to each of those the change from r²SCAN to HSE06 in the 64-site cell, where both relaxed the forms and the bands. HSE06 had no search of its own. The barrier has no spin polarisation. Single points at 420 eV, with the searches' k-points, then tested the lowest form and the highest saddle against r²SCAN's triplet and, if that lay under 2.5 eV above, against a start with opposite spins. Warnings about magnetism can come from those. There is no zero-point, thermal, spin–orbit or added dispersion term.", "known_errors": "Against measured barriers of interstitials, r²SCAN missed 13 in covalent semiconductors, mostly silicon, by 0.11 eV on average (at worst 0.75 too low); 5 of H, Li and He in TiO₂, SnO₂ and In₂O₃ by 0.42 eV on average (at worst 1.15 too low); and 10 loosely measured ones, most in nitrides, by 0.43 eV on average (at worst 1.15 too low). HSE06 did about as well. None was of a halogen or in HfO₂, ZrO₂ or Al₂O₃, and a measured barrier can include trapping or be along a harder direction. The search can miss a lower form or path. A second one, with other random starts and twice the effort, moved 3 of 97 barriers by over 0.1 eV. VASP, on the same structures, came within 0.02 eV of 18 r²SCAN barriers of closed-shell defects in hosts with a gap, on average, and 0.11 at worst.", "migration_barrier_eV": {"r2SCAN": 0.12, "HSE06": 0.14}, "r2SCAN_barrier_is_for_travel": "in all three dimensions", "directions": {"about": "These are r²SCAN's as relaxed, and those by extent count from form A. Directions and planes are in the conventional cell, and stand for their equivalents, which together may span more dimensions than one path does. All but the lowest had a lighter search, and so are upper bounds.", "r2SCAN_barriers_by_extent_of_travel_eV": {"in all three dimensions": 0.13}}, "path": {"about": "Structures and energies here are r²SCAN's as relaxed, before the final single points, and energies count from form A. A letter stands for all of a form's copies by symmetry, and a hop may be taken either way. Up to five of the lowest forms are listed, with those on the path. Other atoms than those named may lie well off their sites.", "forms": {"A": {"r2SCAN_energy_eV": 0.0, "is": "Ni between the sites. Nearest to the guest are 6 Si at 2.29 to 2.36 Å."}}, "hops": [{"hop": 1, "between": ["A", "A"], "largest_moves": "Ni by 1.4 Å", "r2SCAN_energies_along_it_eV": [0.02, 0.08, 0.13, 0.06, 0.0], "is_the_highest": true}, {"hop": 2, "between": ["A", "A"], "largest_moves": "Ni by 0.6 Å", "r2SCAN_energies_along_it_eV": [0.02, 0.03, 0.03, 0.03, 0.02]}], "a_sequence_of_hops_that_repeats": [1, 2], "at_the_highest_saddle": "Nearest to the guest are 10 Si at 2.35 to 2.85 Å."}, "r2SCAN_as_relaxed_by_sites_in_the_supercell_eV": {"64": 0.13, "216": 0.13, "64, for the larger cell's form and saddle": 0.13}, "structures": {"about": "The cells are the host's r²SCAN ones. The atoms are those within 4.5 Å of the guest, in Å from it, as r²SCAN relaxed them. The saddle needn't lie beside the lowest form.", "space_group": "Fd-3m (227)", "conventional_cell_ang": [[5.444, 0.0, 0.0], [0.0, 5.444, 0.0], [0.0, 0.0, 5.444]], "supercell_ang": [[0.0, -16.332, 0.0], [-16.332, 0.0, 0.0], [0.0, 0.0, -16.332]], "lowest_form": ["Ni 0.00 0.00 0.00", "Si -1.92 0.88 -0.88", "Si 0.88 0.88 1.92", "Si 0.88 -1.92 -0.88", "Si -0.49 2.25 0.49", "Si -0.49 -0.49 -2.25", "Si 2.25 -0.49 0.49", "Si -1.84 -1.85 1.85", "Si -3.24 -0.50 0.50", "Si -0.50 -0.50 3.25", "Si -0.50 -3.25 0.50", "Si 0.87 3.60 -0.87", "Si 0.87 0.87 -3.60", "Si 3.60 0.87 -0.87", "Si 2.22 2.22 -2.22", "Si -1.87 3.57 1.87", "Si -1.87 -1.87 -3.57", "Si 3.57 -1.87 1.87"], "highest_saddle": ["Ni 0.00 0.00 0.00", "Si -1.38 1.27 1.42", "Si 1.42 1.27 -1.38", "Si -1.35 -1.50 -1.35", "Si 1.38 -1.49 1.38", "Si 0.02 2.59 0.02", "Si -2.69 -0.12 0.03", "Si 0.03 -0.12 -2.69", "Si 0.01 -0.11 2.73", "Si 2.74 -0.12 0.01", "Si 0.02 -2.85 0.02", "Si -1.34 3.95 -1.34", "Si 1.38 3.95 1.38", "Si -4.05 1.24 -1.34", "Si -1.34 1.24 -4.05", "Si 1.38 1.24 4.09", "Si 4.10 1.24 1.38"]}, "warnings_in_any_run_including_those_set_aside": {"cutoff_below_recommended": "The cutoff of 420 eV is below the recommended 500 eV.", "lost_moment": "An atom or the cell lost its initial magnetic moment.", "neb_end_point": "The last end point is roughly 0.002 eV above its minimum, with a residual force of 0.0382 eV/Å, so the barrier from this end point is underestimated."}, "run_times": ["a first look at one charge, with several r²SCAN relaxations side by side, in our DFT code (65 atoms): 395 s on 16 vCPUs (AMD EPYC).", "a stretch of the search, which is many r²SCAN relaxations and elastic bands, in our DFT code, 2 runs (65 to 217 atoms): 1,309 to 3,716 s each on 16 vCPUs (AMD EPYC).", "r²SCAN single point, in our DFT code, 2 runs (65 atoms): 29 to 95 s each on 16 vCPUs (AMD EPYC).", "r²SCAN single point, at the higher cutoff and on the finer mesh, in our DFT code, 3 runs (217 atoms): 141 to 184 s each on 16 vCPUs (AMD EPYC).", "relaxations in r²SCAN and then in HSE06, in our DFT code (65 atoms): 129 s on 16 vCPUs (AMD EPYC).", "elastic bands in r²SCAN and then in HSE06, with their ends' relaxations, in our DFT code, 2 runs (65 atoms): 279 to 478 s each on 16 vCPUs (AMD EPYC).", "HSE06 single point, in our DFT code (65 atoms): 72 s on 16 vCPUs (AMD EPYC).", "r²SCAN single points that test a closed shell against spin-polarised states, in our DFT code (217 atoms): 513 s on 16 vCPUs (AMD EPYC).", "r²SCAN and HSE06 single points that test a closed shell against spin-polarised states, in our DFT code, 2 runs (65 atoms): 575 to 597 s each on 16 vCPUs (AMD EPYC)."]}